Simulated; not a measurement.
{"formula": "CaRhF6", "space_group": "R-3", "property": "surface energy and band edges", "of": {"face": "(1 0 -1 1)", "terminations": ["Ca, with F at 0.56 Å beneath it as cut", "F, with F at 0.65 Å and F at 1.26 Å beneath it as cut"]}, "method": {"name": "r²SCAN on a slab", "program": "dft"}, "notes": ["Those differ slightly, which adds to the error of any difference between the runs, and can by itself fail a check.", "The cut breaks 11.2 Ca–F (2.26 Å) bonds per nm², for the two new faces together.", "The slab's two sides differ, so its energy and stress are their means, and any pair of numbers is in the order of the terminations.", "The slab is bare and stoichiometric. A learned potential (PET-OMat) chose its cut and starting positions, from which r²SCAN relaxed it, with its middle held.", "The remaining notes are on the crystal's structure and ground state.", "r²SCAN can choose the wrong magnetic order, or give one to a crystal that really has none."], "caution": "Some of these results are doubtful; see the notes after them.", "structure": {"cell": {"a": 5.248, "c": 14.638}, "sites": [["Ca", "3a", 0, 0, 0], ["Rh", "3b", 0, 0, 0.5], ["F", "18f", -0.0038, 0.2933, 0.4232]], "relaxed_in": "r²SCAN", "starting_structure": "a calculated one from the Materials Project", "slab": {"atoms": 24, "thickness_A": 13.0, "surface_cell": {"a": 5.25, "b": 5.74, "gamma": 117.2}}}, "values": {"mean_surface_energy_J_per_m2": null, "ionisation_energy_eV": null, "electron_affinity_eV": null}, "ground_state": {"method": "r²SCAN", "program": "dft", "energy_above_hull_meV_per_atom": 0, "magnetic_order": "ferromagnetic", "kind_of_order_is_decided_in_this_method": false}, "notes_on_the_results": {"notes": ["More than 3.5 Å below the face, neighbouring atoms move 1.3 Å against each other as the slab relaxes, so it may no longer be a piece of this crystal. So its figures are unreliable, and none is given as a value.", "The remaining notes are on the crystal's structure and ground state.", "Learned potentials relaxed some other structures of this formula and put them higher, and DFT didn't calculate them, so one may still be lower.", "The magnetic order is undecided, since the lowest states are too close to rank with confidence.", "The gap depends on the order: in r²SCAN and on the same k-points, another state, with opposed spins and no net moment, has a gap that is 0.12 eV wider.", "Without a U, the gap in r²SCAN of a compound with moments on an open d shell can be several times too narrow.", "The ground state leaves out spin–orbit coupling, which is strong on Rh, and can change or remove the moments, and with them the order and any gap."], "on_the_method": {"known_error": "None applies, since it gives no value."}}, "run_times": {"this_property": ["The learned potential PET-OMat, first guess at the structure, which DFT may not use (8 atoms): 9 s on 4 vCPUs (AMD EPYC).", "The learned potential PET-OMat, screening and relaxations of candidate slabs, 3 runs (at most 96 atoms): from 93 s (1 face) to 13 min (14 faces) on 16 vCPUs, summing to 17 min.", "r²SCAN relaxation in a fixed cell, 9 runs (spin-polarised, cell with vacuum): from 37 s (24 atoms, 20 k-points, 7 steps) to 6.4 min (48 atoms, 15 k-points, 15 steps) on 16 vCPUs (AMD EPYC), summing to 20 min.", "r²SCAN single point, 14 runs (spin-polarised): from 21 s (24 atoms, 36 k-points, cell with vacuum) to 15 min (40 atoms, 110 k-points, cell with vacuum) on 16 vCPUs (AMD EPYC), summing to 39 min.", "r²SCAN single point, 3 runs (spin-polarised): from 24 s (8 atoms, 252 k-points) to 41 s (24 atoms, 16 k-points, cell with vacuum) on 4 vCPUs (AMD EPYC), summing to 91 s.", "r²SCAN single point (40 atoms, 36 k-points, spin-polarised, cell with vacuum): 10 min on 16 vCPUs (AMD EPYC).", "r²SCAN relaxation in a fixed cell (24 atoms, 25 k-points, spin-polarised, cell with vacuum, 6 steps): 4.1 min on 16 vCPUs (AMD EPYC).", "r²SCAN single point with band energies (40 atoms, 121 k-points, bands at 14 k-points, spin-polarised, cell with vacuum): 3.6 min on 16 vCPUs (AMD EPYC).", "r²SCAN single point with band energies, 2 runs (8 atoms, bands at 1 k-point, spin-polarised): 10 s (4×4×4 k-mesh) and 14 s (196 k-points) on 4 vCPUs (AMD EPYC).", "HSE06 single point (8 atoms, 4×4×4 k-mesh, spin-polarised): 13 s on 16 vCPUs (AMD EPYC).", "HSE06 single point (24 atoms, 16 k-points, spin-polarised, cell with vacuum): 21 min on 16 vCPUs (AMD EPYC).", "Together these used 31 vCPU-hours.", "These runs were for 5 cuts of its faces together."]}}